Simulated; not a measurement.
{"material": "amorphous SiO₂/largely crystalline HfO₂ with an oxide layer of 50% Tb and 50% Ti", "family": "dipole layers between amorphous silica and largely crystalline hafnia", "design": {"dopant": "Tb", "codopant": "Ti", "share": 50}, "added_cations_1e14_per_cm2": {"Tb": 3.63, "Ti": 3.63}, "method": "Learned potentials made this structure. NEP89 quenched the two films, and PET-MAD relaxed them, and then, with every mass set to 25 u, melted the middle of the stack at 5000 K, held it at 3200 K for 4.5 ps, cooled it to 1400 K in 9 ps and then to 100 K, and relaxed it. r²SCAN in our DFT code at 500 eV (PAW, Γ point, dipole correction) then relaxed it for up to 12 steps, towards 0.12 eV/Å. Atoms tagged 0 stayed where the potentials put them, and those tagged 2 moved as one body. The undoped stacks' and crystalline oxides' values were calculated beforehand in our DFT code, with the same PAW files. A threshold shift is the vacuum step of a blank, which is the same stack with a layer of HfO₂, less this stack's. The learned potential is poor for open 4f shells, so it melted Y in place of Tb, and only the DFT relaxation tells the two apart. There Tb is trivalent, with its 4f electrons held in the core, so their levels are left out of the gap.", "check_against_measurements": "This method missed its check: for six elements, differences between mean shifts were 0.32 V off, where 0.25 was allowed and predicting no change gives 0.44. That supports a large change's direction, and not its size. The other quantities are unchecked. No measured shift was compared for Tb. Measured with Ti alone, in other stacks: about +0.25 V for 1 nm of its oxide (Maeng et al., Applied Physics Letters 96, 082905, 2010).", "limits": "There is no silicon channel, gate metal or fixed charge, and the layer was put at the interface by hand. The potentials have no explicit long-range electrostatics. PET-MAD's energies favour large dipoles more than r²SCAN's do, so it probably exaggerates differences between layers. The slab's free faces can set its gap. The melt's height is fixed by an assumed volume for each oxide, which the added thickness mostly repeats.", "note": "This is one small glass. Its step scatters from glass to glass by 0.6 to 1.2 V, depending on the layer, so only the mean of many is a prediction. A state's shares are as our DFT code divides it among the atoms, and another division would give other shares.", "caution": "Some of these results are doubtful; see the notes after them.", "zero_of_the_shifts": "The blank only adds HfO₂ to HfO₂, which should shift nothing, yet its vacuum step lies 0.26 ± 0.05 V from that of the stack with no layer, for an unknown cause. So the zero of these shifts is unsure by about that much, and those from the blank were mostly more negative than the measured ones. This layer's mean shift is negative from the blank and positive from the stack with no layer, so the calculation doesn't show which way it moves a threshold.", "threshold_shift_of_all_cells_V": {"mean": -0.234, "standard_error": 0.068, "cells": 128, "mean_from_the_stack_with_no_layer": 0.031}, "r2SCAN": {"vacuum_step_hafnia_less_silica_eV": -1.593, "slab_gap_eV": 3.238, "highest_filled_state_shares": {"O": 0.94, "Si": 0.0, "Hf": 0.06, "Ti": 0.0, "Tb": 0.0}, "lowest_empty_state_shares": {"O": 0.2, "Si": 0.01, "Hf": 0.01, "Ti": 0.78, "Tb": 0.0}, "threshold_shift_V": -0.082, "largest_force_left_eV_per_angstrom": 0.116, "dopants": {"Tb": {"effective_coordination_number": 4.93, "oxygen_bond_angstrom": 2.26, "share_of_its_oxygens_on_Si": 0.42, "share_of_its_oxygens_on_Hf": 0.47}, "Ti": {"effective_coordination_number": 4.12, "oxygen_bond_angstrom": 1.847, "share_of_its_oxygens_on_Si": 0.38, "share_of_its_oxygens_on_Hf": 0.44}}, "Si_O_Si_bridges": 40, "oxygens_on_one_Si": 16, "O_O_bonds": 0}, "structure_from_the_learned_potentials": {"cell_angstrom": [10.5, 10.5, 29.0], "elements": "O O O Si O O O Si Si Si O O O O Si O O O O O O O O O O Si Si O O O Si Si O Si O O Si O O O Si Si Si O Si O O Si O O O O O O O O Si O Si O O Si Si O Si O Si Si O Si O O O Hf O O Hf O O Hf O O O Hf O O Hf Hf Hf O O Hf Hf O O O Hf Hf O O O O O O O Hf O Hf Hf Hf O O O O O O O Hf O O Hf O O Hf O Hf O O O Hf Hf O Hf O O O O O O O O Hf Hf O O O O O Ti O O O O Tb Ti O O O Ti Tb Tb O O Ti O Tb", "tags": "1001110110101101100000101001101011100010000010100111001000101100001101112212211111121222211122112122221221111212122211112211211111112121122221211111111111111111111111", "positions_angstrom": [[2.879, 0.396, 11.925], [8.244, 7.063, 5.063], [1.873, 1.411, 6.882], [8.337, 3.386, 13.371], [1.45, 5.711, 12.664], [2.236, 6.206, 10.087], [1.326, 9.439, 7.151], [7.475, 7.454, 10.144], [9.649, 2.589, 9.507], [7.905, 9.722, 8.358], [7.981, 6.697, 18.432], [9.821, 8.393, 6.341], [7.188, 9.036, 9.67], [2.067, 8.507, 15.052], [4.308, 3.884, 6.272], [1.947, 8.275, 11.688], [5.963, 3.301, 9.777], [9.495, 9.501, 8.688], [7.973, 9.884, 5.148], [5.726, 4.216, 5.548], [7.394, 2.097, 5.415], [3.8, 10.243, 7.376], [8.231, 9.662, 12.763], [7.485, 3.846, 7.465], [7.643, 6.196, 9.141], [7.238, 3.66, 5.852], [0.405, 1.994, 6.632], [0.293, 2.352, 10.592], [2.645, 4.916, 15.572], [1.698, 5.361, 7.618], [4.968, 7.643, 11.802], [2.68, 9.256, 7.999], [3.093, 9.952, 17.012], [2.8, 9.525, 11.069], [8.235, 1.875, 9.959], [7.784, 0.582, 7.478], [1.443, 4.853, 6.088], [3.001, 4.612, 5.577], [3.448, 3.664, 10.521], [8.394, 4.509, 5.073], [8.338, 4.94, 8.323], [3.43, 1.327, 7.272], [1.965, 6.646, 8.557], [0.536, 7.417, 8.614], [8.828, 8.112, 12.712], [4.382, 4.26, 7.875], [9.277, 4.178, 9.379], [0.031, 8.687, 7.744], [7.431, 8.528, 7.32], [2.368, 9.73, 9.531], [10.3, 8.152, 13.363], [4.375, 9.005, 11.096], [0.649, 3.451, 5.995], [0.347, 5.81, 5.284], [6.087, 1.336, 11.494], [4.195, 2.248, 6.184], [9.213, 5.822, 5.6], [9.158, 5.789, 7.226], [6.942, 2.472, 10.785], [9.852, 1.128, 5.751], [3.842, 6.549, 12.103], [2.711, 9.95, 15.429], [8.248, 0.815, 5.924], [3.086, 7.684, 7.939], [8.273, 8.459, 5.905], [10.147, 2.132, 8.027], [2.288, 6.668, 11.64], [4.401, 3.344, 9.27], [3.798, 1.894, 8.744], [8.294, 0.282, 13.958], [9.474, 10.326, 14.999], [6.148, 7.016, 10.964], [9.159, 1.033, 21.661], [5.235, 9.87, 22.362], [5.027, 6.571, 19.695], [3.961, 2.727, 23.56], [5.434, 6.19, 22.049], [7.275, 9.724, 18.119], [9.496, 7.908, 21.373], [2.098, 4.111, 19.953], [0.466, 3.285, 16.188], [8.538, 1.368, 18.975], [3.398, 4.455, 18.261], [2.854, 7.753, 23.306], [9.004, 1.83, 16.515], [1.067, 4.403, 21.866], [5.328, 2.657, 22.019], [7.788, 0.99, 23.197], [0.397, 6.4, 21.849], [5.498, 8.33, 13.174], [5.865, 2.583, 19.847], [6.682, 0.72, 19.536], [2.614, 4.406, 23.169], [3.415, 9.708, 23.754], [8.866, 3.87, 21.342], [7.234, 6.742, 20.957], [10.496, 2.601, 22.126], [3.232, 7.655, 19.58], [6.034, 8.139, 22.851], [6.883, 5.978, 23.547], [3.821, 4.31, 21.524], [6.349, 4.376, 21.642], [5.517, 6.246, 15.246], [8.748, 9.512, 23.16], [1.16, 8.348, 22.396], [7.322, 3.12, 16.547], [0.932, 4.398, 18.24], [5.34, 10.048, 16.781], [8.169, 5.186, 19.817], [8.009, 7.612, 22.721], [4.728, 0.503, 18.648], [9.157, 2.66, 23.679], [6.136, 1.594, 17.053], [1.484, 2.736, 23.731], [1.585, 6.162, 23.61], [1.138, 0.744, 22.191], [2.377, 7.05, 17.875], [6.551, 7.882, 19.139], [9.986, 9.656, 19.586], [2.002, 6.26, 20.379], [10.246, 9.84, 21.598], [3.888, 7.78, 21.648], [10.185, 8.538, 16.881], [2.545, 0.548, 18.65], [6.172, 0.047, 23.937], [4.683, 2.765, 18.226], [6.182, 9.382, 20.463], [1.258, 3.037, 13.709], [4.977, 8.238, 17.835], [9.354, 10.204, 17.862], [10.054, 2.702, 18.233], [2.436, 9.471, 19.761], [7.921, 4.304, 23.044], [0.497, 2.698, 20.07], [6.452, 0.929, 21.633], [9.989, 5.786, 19.961], [9.585, 4.41, 13.606], [6.682, 2.743, 23.527], [9.313, 6.036, 23.057], [3.838, 0.931, 21.683], [4.04, 6.018, 23.568], [0.096, 1.683, 15.028], [2.714, 1.127, 23.33], [5.779, 4.213, 17.279], [0.633, 0.92, 17.8], [7.377, 3.574, 14.648], [9.041, 1.808, 13.533], [8.463, 3.995, 18.117], [2.194, 3.764, 16.808], [6.591, 8.855, 15.761], [8.726, 7.57, 11.191], [3.152, 2.202, 16.915], [7.996, 7.131, 13.704], [5.238, 0.077, 12.9], [0.289, 8.082, 15.124], [7.599, 3.466, 11.952], [1.671, 0.562, 14.947], [6.803, 0.661, 14.339], [6.456, 7.536, 14.597], [4.292, 6.079, 16.96], [0.232, 6.613, 17.973], [4.239, 10.226, 14.923], [0.295, 6.29, 15.483], [0.804, 4.813, 14.128], [3.011, 2.337, 19.549], [2.07, 2.492, 11.62]]}, "structure_after_r2SCAN": {"cell_angstrom": [10.5, 10.5, 29.0], "elements": "O O O Si O O O Si Si Si O O O O Si O O O O O O O O O O Si Si O O O Si Si O Si O O Si O O O Si Si Si O Si O O Si O O O O O O O O Si O Si O O Si Si O Si O Si Si O Si O O O Hf O O Hf O O Hf O O O Hf O O Hf Hf Hf O O Hf Hf O O O Hf Hf O O O O O O O Hf O Hf Hf Hf O O O O O O O Hf O O Hf O O Hf O Hf O O O Hf Hf O Hf O O O O O O O O Hf Hf O O O O O Ti O O O O Tb Ti O O O Ti Tb Tb O O Ti O Tb", "tags": "1001110110101101100000101001101011100010000010100111001000101100001101112212211111121222211122112122221221111212122211112211211111112121122221211111111111111111111111", "positions_angstrom": [[2.906, 0.37, 11.899], [8.244, 7.063, 5.063], [1.873, 1.411, 6.882], [8.291, 3.41, 13.269], [1.4, 5.715, 12.617], [2.254, 6.197, 10.075], [1.326, 9.439, 7.151], [7.431, 7.439, 10.104], [9.662, 2.597, 9.498], [7.905, 9.722, 8.358], [7.75, 6.68, 18.249], [9.821, 8.393, 6.341], [7.164, 9.032, 9.656], [1.999, 8.475, 14.95], [4.308, 3.884, 6.272], [1.927, 8.268, 11.662], [5.984, 3.285, 9.701], [9.495, 9.501, 8.688], [7.973, 9.884, 5.148], [5.726, 4.216, 5.548], [7.394, 2.097, 5.415], [3.8, 10.243, 7.376], [8.172, 9.681, 12.675], [7.485, 3.846, 7.465], [7.618, 6.189, 9.106], [7.238, 3.66, 5.852], [0.405, 1.994, 6.632], [0.314, 2.362, 10.574], [2.539, 4.934, 15.411], [1.698, 5.361, 7.618], [4.946, 7.599, 11.76], [2.68, 9.256, 7.999], [2.954, 10.004, 16.857], [2.784, 9.505, 11.043], [8.26, 1.86, 9.934], [7.784, 0.582, 7.478], [1.443, 4.853, 6.088], [3.001, 4.612, 5.577], [3.498, 3.693, 10.52], [8.394, 4.509, 5.073], [8.338, 4.94, 8.323], [3.43, 1.327, 7.272], [1.965, 6.646, 8.557], [0.536, 7.417, 8.614], [8.802, 8.145, 12.654], [4.382, 4.26, 7.875], [9.279, 4.184, 9.38], [0.031, 8.687, 7.744], [7.431, 8.528, 7.32], [2.343, 9.742, 9.519], [10.294, 8.225, 13.251], [4.347, 8.954, 11.046], [0.649, 3.451, 5.995], [0.347, 5.81, 5.284], [6.1, 1.327, 11.416], [4.195, 2.248, 6.184], [9.213, 5.822, 5.6], [9.158, 5.789, 7.226], [6.95, 2.466, 10.714], [9.852, 1.128, 5.751], [3.81, 6.54, 12.129], [2.617, 9.941, 15.269], [8.248, 0.815, 5.924], [3.086, 7.684, 7.939], [8.273, 8.459, 5.905], [10.147, 2.132, 8.027], [2.269, 6.663, 11.624], [4.414, 3.342, 9.255], [3.798, 1.894, 8.744], [8.23, 0.316, 13.855], [9.394, 10.359, 14.906], [6.087, 6.966, 10.876], [8.927, 1.047, 21.488], [5.004, 9.884, 22.189], [4.827, 6.575, 19.532], [3.73, 2.741, 23.386], [5.203, 6.204, 21.876], [7.119, 9.724, 17.994], [9.261, 7.931, 21.189], [1.924, 4.125, 19.799], [0.339, 3.335, 16.036], [8.379, 1.389, 18.788], [3.256, 4.473, 18.115], [2.623, 7.767, 23.133], [8.879, 1.861, 16.355], [0.835, 4.417, 21.693], [5.097, 2.671, 21.846], [7.557, 1.004, 23.024], [0.166, 6.414, 21.676], [5.551, 8.299, 13.09], [5.714, 2.61, 19.678], [6.531, 0.74, 19.387], [2.383, 4.42, 22.996], [3.184, 9.722, 23.581], [8.629, 3.871, 21.174], [7.021, 6.744, 20.779], [10.265, 2.615, 21.953], [3.048, 7.671, 19.401], [5.803, 8.153, 22.678], [6.652, 5.992, 23.374], [3.59, 4.324, 21.35], [6.118, 4.39, 21.469], [5.437, 6.216, 15.088], [8.517, 9.526, 22.986], [0.929, 8.362, 22.223], [7.19, 3.1, 16.394], [0.782, 4.413, 18.088], [5.208, 10.055, 16.658], [7.932, 5.177, 19.636], [7.778, 7.626, 22.548], [4.567, 0.523, 18.516], [8.926, 2.674, 23.506], [5.998, 1.581, 16.921], [1.252, 2.75, 23.558], [1.354, 6.176, 23.437], [0.907, 0.758, 22.018], [2.225, 7.048, 17.7], [6.376, 7.898, 18.998], [9.818, 9.685, 19.396], [1.759, 6.287, 20.175], [10.015, 9.854, 21.425], [3.657, 7.794, 21.475], [10.032, 8.534, 16.735], [2.384, 0.562, 18.496], [5.941, 0.061, 23.764], [4.536, 2.773, 18.059], [6.016, 9.395, 20.32], [1.203, 3.032, 13.632], [4.794, 8.262, 17.71], [9.193, 10.228, 17.667], [9.91, 2.728, 18.072], [2.252, 9.483, 19.589], [7.689, 4.318, 22.871], [0.325, 2.701, 19.91], [6.22, 0.943, 21.46], [9.747, 5.771, 19.807], [9.539, 4.421, 13.498], [6.451, 2.757, 23.354], [9.082, 6.05, 22.884], [3.607, 0.945, 21.51], [3.808, 6.032, 23.395], [0.041, 1.692, 14.918], [2.483, 1.141, 23.157], [5.637, 4.206, 17.114], [0.483, 0.943, 17.593], [7.306, 3.616, 14.521], [8.981, 1.831, 13.425], [8.315, 4.002, 17.945], [2.07, 3.802, 16.666], [6.474, 8.842, 15.689], [8.665, 7.546, 11.164], [3.016, 2.242, 16.727], [8.049, 7.171, 13.716], [5.22, 0.038, 12.789], [0.214, 8.06, 15.022], [7.568, 3.501, 11.85], [1.595, 0.545, 14.746], [6.748, 0.689, 14.266], [6.448, 7.501, 14.546], [4.189, 6.091, 16.819], [0.078, 6.615, 17.86], [4.156, 10.191, 14.787], [0.191, 6.277, 15.392], [0.741, 4.806, 14.066], [2.842, 2.359, 19.367], [2.106, 2.482, 11.592]]}, "notes_on_the_results": {"known_limit": "Where our DFT code holds a lanthanide's 4f shell in the core, it uses pslibrary's PAW files with an added f projector. That projector was set by agreement with VASP, so a repeat in VASP isn't wholly independent. "}, "run_times": ["melt and quench of 2 cells with the learned potential PET-MAD, 64 runs (166 atoms): 2,041 to 7,983 s each on 4 vCPUs (AMD EPYC, Intel Xeon).", "r²SCAN relaxation in our DFT code, 128 runs (166 atoms): 125 to 1,268 s each on 16 vCPUs (AMD EPYC, Intel Xeon).", "HSE06 single point in our DFT code, 4 runs (166 atoms): 578 to 921 s each on 16 vCPUs (AMD EPYC, Intel Xeon)."]}